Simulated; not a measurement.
{"formula": "Pr2Pd2Pb", "space_group": "P4/mbm", "property": "plasma frequency and Fermi velocity", "method": {"name": "r²SCAN", "program": "Our DFT code and BoltzTraP2 26.3.1", "known_error": "In our tests on 28 metals, its plasma frequencies missed the measured ones by 13% in the median and were mostly too high, most of all in the magnets Fe and FeSn, at 1.7 and 2.6 times the measured."}, "notes": ["BoltzTraP2 interpolated the bands from 567 irreducible k-points. The sums over the Fermi surface are at 300 K, without spin–orbit coupling. The plasma frequency is Drude's, unscreened. All electrons are taken to have one mean free path λ, which isn't calculated. Correlations that make electrons heavier are left out.", "The remaining notes are on the crystal's structure and ground state.", "Pr is calculated as trivalent, with its 4f electrons held in the core, so their moment and levels are left out. Its PAW file is pslibrary's, regenerated with an added f projector that was set by agreement with VASP.", "The ground state's values with spin–orbit coupling are our DFT code's without it, plus the changes that VASP finds in r²SCAN, since our DFT code can't add it with our PAW files that hold 4f electrons in the core."], "structure": {"cell": {"a": 7.996, "c": 3.858}, "sites": [["Pr", "4g", 0.1769, 0.6769, 0], ["Pd", "4h", 0.3773, 0.8773, 0.5], ["Pb", "2b", 0, 0, 0.5]], "relaxed_in": "r²SCAN", "starting_structure": "a measured one from the Crystallography Open Database"}, "values": {"plasma_frequency_eV": 3.76, "rms_fermi_velocity_1e5_m_per_s": 5.02, "resistivity_times_mean_free_path_1e-16_ohm_m2": 18.8, "lowest_plasma_frequency_eV": 3.27, "highest_plasma_frequency_eV": 4.57, "resistivity_times_mean_free_path_along_best_axis_1e-16_ohm_m2": 15.2, "resistivity_times_mean_free_path_along_worst_axis_1e-16_ohm_m2": 21.4}, "ground_state": {"method": "r²SCAN", "program": "our DFT code", "energy_above_hull_meV_per_atom": 0, "magnetic_order_without_4f_moments": "none"}, "notes_on_the_results": {"notes": ["The plasma frequency is 3.27 eV in the ab plane and 4.57 along c, with a root mean square of 3.76. On their own k-mesh, these sums have 0.53 states per eV and atom at the Fermi level.", "The resistivity times λ is 21.4 × 10⁻¹⁶ Ω m² in the ab plane and 15.2 along c, with a harmonic mean of 18.8."]}, "run_times": {"this_property": ["Our DFT code, r²SCAN single point with band energies (10 atoms, 180 k-points, bands at 42 k-points): 18 s on 4 vCPUs (AMD EPYC).", "Our DFT code, r²SCAN single point with band energies, 6 runs (10 atoms, 180 k-points): from 11 s (bands at 96 k-points) to 25 s (bands at 567 k-points) on 16 vCPUs (AMD EPYC), summing to 1.8 min.", "BoltzTraP2, band interpolation and Boltzmann transport, 4 runs (10 atoms): from 5 s (8 bands, 42 irreducible k-points) to 11 s (10 bands, 567 irreducible k-points) on 4 vCPUs (Intel Xeon), summing to 27 s.", "Together these used 32 vCPU-minutes."]}}